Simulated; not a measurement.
{"formula": "Cu2ZnGeSe4", "space_group": "I-42m", "property": "relaxed structure and ground state", "method": {"name": "vdW-DF3-opt2", "program": "VASP 6.6.1", "in_general": "The crystal is relaxed with density functional theory in VASP, a plane-wave PAW code, using vdW-DF3-opt2, a nonlocal van der Waals functional, with spin. DFT starts from a learned potential's guess (PET-MAD or PET-OMat) where that lies near the starting structure, and from the starting structure too where the guess goes far. A few collinear magnetic orders are tried wherever a moment survives, and the relaxation keeps the starting symmetry unless such an order lowers it. All this is at 0 K, for perfectly ordered crystals, without zero-point energy, spin–orbit coupling or a Hubbard U. VASP gives the energies, forces and stresses, and our own optimiser moves the atoms and the cell, with the stress corrected for the finite cutoff."}, "values": {"volume_Å3_per_atom": 22.08, "density_g_per_cm3": 5.46, "formation_energy_eV_per_atom": -0.334, "band_gap_eV": 0.0, "magnetic_order": "none"}, "structure": {"cell": {"a": 5.609, "c": 11.231}, "sites": [["Cu", "4d", 0, 0.5, 0.25], ["Zn", "2a", 0, 0, 0], ["Ge", "2b", 0, 0, 0.5], ["Se", "8i", 0.2466, 0.2466, 0.3698]], "relaxed_in": "vdW-DF3-opt2", "starting_structure": "a calculated one from the Materials Project", "before_relaxation": {"space_group": "I-42m", "cell": {"a": 5.653, "c": 11.291}, "sites": [["Cu", "4d", 0, 0.5, 0.25], ["Zn", "2a", 0, 0, 0], ["Ge", "2b", 0, 0, 0.5], ["Se", "8i", 0.2456, 0.2456, 0.3699]]}}, "notes_on_the_results": {"notes": ["Relaxed Cu₂ZnGeSe₄: space group I-42m, 8 atoms in the primitive cell, 22.08 Å³ per atom, 5.46 g/cm³", "Neighbours: Cu has 4 Se at 2.40 Å [CuSe₄ tetrahedron]. Zn has 4 Se at 2.49 Å [ZnSe₄ tetrahedron]. Ge has 4 Se at 2.44 Å [GeSe₄ tetrahedron]. Se has 2 Cu at 2.40 Å, 1 Ge at 2.44 Å and 1 Zn at 2.49 Å. The shortest Cu–Cu distance is 3.97 Å, Zn–Ge 3.97 Å, Cu–Zn 3.97 Å and Cu–Ge 3.97 Å.", "Formation energy: −0.334 eV per atom, from fcc Cu (space group Fm-3m), hcp Zn (space group P6_3/mmc), Ge (space group Fd-3m) and trigonal Se (space group P3_121).", "Magnetism: no moments. No lower state came from starting with parallel spins.", "Band gap (vdW-DF3-opt2): none, as the valence and conduction bands overlap, by at least 0.03 eV. The density of states at the Fermi level, averaged over about 0.1 eV, is 0.03 per eV per atom."]}, "run_times": {"this_calculation": ["VASP, vdW-DF3-opt2 single point, 4 runs (8 atoms): from 33 s (32 k-points, spin-polarised, light settings) to 67 s (245 k-points) on 16 vCPUs (AMD EPYC), summing to 3.3 min.", "The learned potential PET-OMat, finite-difference Hessian to precondition DFT's relaxation (8 atoms): 8 s on 4 vCPUs (Intel Xeon).", "VASP, vdW-DF3-opt2 relaxation (8 atoms, 147 k-points, 3 steps): 2.3 min on 16 vCPUs (AMD EPYC).", "VASP, vdW-DF3-opt2 single point with band energies (8 atoms, 245 k-points, bands at 283 k-points): 3.6 min on 16 vCPUs (AMD EPYC).", "Together these used 2.5 vCPU-hours."]}}